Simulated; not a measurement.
{"formula": "HoMn6Ge6", "space_group": "P6/mmm", "property": "relaxed structure and formation energy", "method": {"name": "r²SCAN", "program": "our DFT code", "known_error": "On magnetic metals in our tests, it missed measured formation enthalpies by 0.08 eV per atom and volumes by 2% on average. Its competing phases and elements may have used one too. Put on one zero, their energies agreed within 0.13 meV per atom in nine of ten, but about one magnetic run in fifty ended in another state."}, "notes": ["A learned potential took the relaxation's first steps, and DFT finished it. No distortion of lower symmetry was looked for, except any that an order of spins or orbitals brings, so the crystal may be unstable against one.", "The hull is built from a list of measured and predicted phases of these elements, in the same method. Most of those were relaxed by a learned potential and then loosely by DFT, which in a few left the potential's cell as it was.", "The states at the Fermi level are averaged over about 0.1 eV.", "A label such as Ge1 counts that element's sites, in the structure's order.", "Ho is calculated as trivalent, with its 4f electrons held in the core, so their moment and levels are left out. Its PAW file is pslibrary's, regenerated with an added f projector that was set by agreement with VASP.", "Holding 4f in the core leaves false steps in formation energy from one lanthanide to the next. The energy above the hull mostly cancels these steps. A frozen 4f shell overstates the lanthanides' contraction. In our r²SCAN tests against measured cells, insulators' volumes were typically 2% too large with Pr or Nd and 1 to 2% too small with Dy to Tm, against 0.5% too large with Y, La or Lu.", "r²SCAN can give a metal moments that are too large, or that the real one lacks, and can choose the wrong order."], "values": {"formation_energy_eV_per_atom": -0.294, "energy_above_hull_meV_per_atom": 23, "band_gap_eV": 0.0, "states_at_fermi_level_per_eV_per_atom": 0.25, "unenhanced_sommerfeld_coefficient_mJ_per_K2_per_mol_of_atoms": 0.58, "density_g_per_cm3": 8.2, "volume_Å3_per_atom": 14.5, "magnetic_order_without_4f_moments": "antiferromagnetic", "kind_of_order_is_decided_in_this_method": true, "net_moment_without_4f_moments_μB_per_formula_unit": 0.0, "dimensions_of_bonding": 3, "is_polar": false, "nearest_neighbours_Å": {"Mn–Ge": 2.51, "Ge–Ge": 2.54, "Ho–Ge": 2.8}, "neighbours": {"Ho": "8 Ge (2 at 2.80 and 6 at 2.99 Å) and 12 Mn at 3.30 Å", "Mn": "6 Ge (2 at 2.51, 2 at 2.53 and 2 at 2.69 Å), 4 Mn at 2.59 Å and 2 Ho at 3.30 Å", "Ge1": "6 Mn at 2.53 Å, 3 Ho at 2.99 Å and 3 Ge at 2.99 Å", "Ge2": "6 Mn at 2.51 Å and 3 Ge at 2.99 Å", "Ge3": "1 Ge at 2.54 Å, 6 Mn at 2.69 Å and 1 Ho at 2.80 Å"}, "lowest_mixture_of_other_formulas": [{"formula": "Mn5Ge3", "space_group": "P6_3/mcm", "share_of_atoms": 0.492, "formation_energy_eV_per_atom": -0.193, "structure_is_from": "the Materials Project"}, {"formula": "HoMn2Ge2", "space_group": "I4/mmm", "share_of_atoms": 0.385, "formation_energy_eV_per_atom": -0.577, "structure_is_from": "the Materials Project"}, {"formula": "Ge", "share_of_atoms": 0.123}], "energy_above_that_mixture_meV_per_atom": 23}, "structure": {"cell": {"a": 5.173, "c": 8.132}, "sites": [["Ho", "1a", 0, 0, 0], ["Mn", "6i", 0.5, 0, 0.2513], ["Ge", "2c", "1/3", "2/3", 0], ["Ge", "2d", "1/3", "2/3", 0.5], ["Ge", "2e", 0, 0, 0.344]], "relaxed_in": "r²SCAN", "before_relaxation": {"source": "a calculated one from the Materials Project", "space_group": "P6/mmm", "cell": {"a": 5.178, "c": 8.17}, "sites": [["Ho", "1a", 0, 0, 0], ["Mn", "6i", 0.5, 0, 0.25], ["Ge", "2c", "1/3", "2/3", 0], ["Ge", "2d", "1/3", "2/3", 0.5], ["Ge", "2e", 0, 0, 0.3432]]}}, "notes_on_the_results": {"notes": ["The formation energy is relative to hcp Ho (taken without spin, though weak 5d moments would lower it by about 20 meV per atom), antiferromagnetic δ-Mn (lower in r²SCAN than its usual form) and diamond Ge.", "Another structure of this formula, one built by analogy with a form of HoFe₆Ge₆, in space group Cmcm, lies 9 meV per atom above the crystal.", "The relaxed crystal is itself among the listed phases, one from the Materials Project, and the Materials Project or the COD lists a sample in its space group."]}, "run_times": {"relaxation_and_ground_state": ["The learned potential PET-OMat, first guess at the structure, which DFT may not use (13 atoms): 9 s on 4 vCPUs (AMD EPYC).", "Our DFT code, r²SCAN single point, 7 runs (13 atoms): from 11 s (320 k-points, light settings) to 37 s (320 k-points, spin-polarised, light settings) on 4 vCPUs (AMD EPYC), summing to 2.5 min.", "Our DFT code, r²SCAN single point, 18 runs (spin-polarised): from 9 s (13 atoms, 8×8×8 k-mesh, light settings) to 64 s (26 atoms, 256 k-points, light settings) on 16 vCPUs (AMD EPYC), summing to 7.2 min.", "Our DFT code, r²SCAN relaxation, 5 runs (spin-polarised): from 17 s (13 atoms, 245 k-points, 6 steps) to 37 s (13 atoms, 245 k-points, 10 steps) on 16 vCPUs (AMD EPYC), summing to 2.1 min.", "Our DFT code, r²SCAN single point (13 atoms, 320 k-points, spin-polarised, light settings): 4.8 min on 16 vCPUs (AMD EPYC).", "Our DFT code, r²SCAN single point with band energies (26 atoms, 300 k-points, bands at 78 k-points, spin-polarised): 72 s on 16 vCPUs (AMD EPYC).", "Together these used 4.3 vCPU-hours."]}}